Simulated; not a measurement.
{"formula": "BaSn2", "space_group": "Fd-3m", "property": "orbital make-up of the electronic states", "method": {"name": "r²SCAN, with Löwdin's projections of the states", "program": "our DFT code", "known_error": "In our tests on 61 crystals, our DFT code and VASP agreed within 0.05 eV on a centre and 1 point on a share nine times in ten, but another choice of orbitals often changes a share by 10 to 60% of itself, and typically moves a centre by 0.1 eV, or by 0.3 for an early metal's d and 0.7 for a metal's p."}, "notes": ["Our DFT code projects the states on free atoms' orbitals, made orthogonal by Löwdin's method, and our own script averages over energy, so counts and shares are approximate.", "A shell's centre is the mean energy of the middle 80% of its filled states, over all its element's atoms, and its marks are the means around their 10% and 90% points. Its count includes its share of the bonds, so a formally empty shell has one too.", "Energies are from the Fermi level, and states are counted down to −17 eV. A shell may have gaps between its marks, so its centre is a mean and needn't be a level. Weight in a distant band can pull a mark far out, and the centre too.", "Densities of states are of both spins, and are converged to about 5%, except beside narrow peaks and in dips. Those at the Fermi level are averaged over about 0.1 eV, so beside a steep edge they take in its tail.", "The rest of the states lies in shells that aren't named, such as most elements' outer s, or in no orbital, as between the atoms. Most metals' empty p shells aren't projected on, so their neighbours' counts and shares take in part of that weight.", "The empty d shell of Ba is projected on for the shares, and not for the counts.", "The d shell of Ba is wide enough to take in part of the neighbours' states, so its weight at the Fermi level can be too high.", "These states are calculated without spin–orbit coupling, which would split Ba 5p and Sn 5p."], "caution": "Some of these results are doubtful; see the notes after them.", "structure": {"origin_choice": 2, "cell": {"a": 9.163}, "sites": [["Ba", "8a", 0.125, 0.125, 0.125], ["Sn", "16d", 0.5, 0.5, 0.5]], "relaxed_in": "r²SCAN", "starting_structure": "a calculated one from the Alexandria database"}, "values": {"filled_shells": {"Ba 5p": {"electrons_per_atom": 6.0, "centre_eV": -14.34, "lower_mark_eV": -14.6, "upper_mark_eV": -14.0}, "Sn 5s": {"electrons_per_atom": 1.7, "centre_eV": -6.9, "lower_mark_eV": -9.5, "upper_mark_eV": -2.5}, "Sn 5p": {"electrons_per_atom": 2.9, "centre_eV": -2.6, "lower_mark_eV": -7.5, "upper_mark_eV": -0.6}}, "states_at_the_fermi_level_per_eV_per_atom": 0.53, "mean_states_per_eV_per_atom_in_ranges_from_the_fermi_level": {"−1.5 to 0 eV": 0.5, "−0.3 to 0 eV": 0.4, "0 to 0.3 eV": 0.33, "0 to 1.5 eV": 0.54}, "shares_at_the_fermi_level_percent": {"Sn 5p": 58, "Ba 5d": 21, "Sn 5s": 15, "the rest": 6}, "states_at_the_fermi_level_per_eV_per_atom_of_its_element": {"Ba 5d": 0.33, "Sn 5s": 0.12, "Sn 5p": 0.46}}, "ground_state": {"method": "r²SCAN", "program": "our DFT code", "energy_above_hull_meV_per_atom": 132, "magnetic_order": "none"}, "notes_on_the_results": {"notes": ["Averaged over about 0.1 eV, the curve that gives the ranges' means has 0.117 at its own Fermi level, so the figures at the Fermi level depend much on how the states are smeared and sampled.", "Within 1.5 eV of the Fermi level the density of states, per eV and atom and averaged over about 0.1 eV, is highest (0.90) at +1.45 eV. Within 1.5 eV of the Fermi level it is lowest (0.099) at +0.05 eV.", "The remaining notes are on the crystal's structure and ground state.", "The crystal lies 132 meV per atom above another structure of this formula, a measured one (COD 8102994) in space group P-3m1."]}, "run_times": {"this_property": ["Our DFT code, r²SCAN single point with density of states, 4 runs (6 atoms, 13×13×13 k-mesh for the density of states): from 22 s (7×7×7 k-mesh) to 28 s (10×10×10 k-mesh) on 4 vCPUs, summing to 1.7 min.", "Of these, the runs added for the analysis of the shells (methods run: r²SCAN) used 3.4 vCPU-minutes.", "Of these, the runs added for the analysis of the Fermi level (methods run: r²SCAN) used 3.3 vCPU-minutes.", "A calculation may also rest on runs that weren't added for it."]}}